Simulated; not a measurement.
{"formula": "Y3Pt4Ga4", "space_group": "Immm", "property": "optical response and colour of a metal", "method": {"name": "r²SCAN", "program": "dft", "known_error": "In our tests on 21 metals, its reflectance near 633 nm missed the measured one by 4 percentage points in the median, but by 19 to 28 in copper, TiN and AuAl₂, and in an earlier test by 38 in VN."}, "notes": ["The spectrum is that of independent particles, without local fields or spin–orbit coupling. The free electrons' damping isn't calculated, but taken as 0.1 eV. The transitions between bands are smeared by 0.1 eV, and their lifetimes, which would smooth peaks and dips, are left out.", "A reflectance is a flat surface's at normal incidence, and the colour is that of its mirror reflection in daylight. They and ε are means over polarisations. The film is free-standing and has that mean ε, and the sunlight is AM1.5G. The sphere is far smaller than the wavelength, and a value for a range is a mean over photon energy. The dip is the lowest clear local minimum from 390 to 750 nm, and its place is only rough.", "The lowest plasmon is taken as the first energy at which ε₁ rises through zero with an ε₂ under 2, or under 5 if that zero is sharp. The strongest peak of energy loss can lie far higher. Over 8 eV ε₁ often grazes zero, so the plasmon can be many eV wide, and another zero could have counted. Its energy hasn't been tested against measurement."], "structure": {"cell": {"a": 4.109, "b": 7.122, "c": 14.211}, "sites": [["Y", "2a", 0, 0, 0], ["Y", "4j", 0.5, 0, 0.3758], ["Pt", "4h", 0, 0.2009, 0.5], ["Pt", "4i", 0, 0, 0.2152], ["Ga", "8l", 0, 0.3009, 0.3269]], "relaxed_in": "r²SCAN", "starting_structure": "a calculated one from the Alexandria database"}, "values": {"unscreened_plasma_energy_of_free_electrons_eV": 4.05, "least_unscreened_plasma_energy_over_polarisations_eV": 3.48, "polarisation_of_plasmon_and_onset": "along a", "lowest_plasmon_eV": 14.27, "interband_onset_eV": null, "reflectance_percent": {"450 nm": 47, "550 nm": 49, "633 nm": 58, "650 nm": 59}, "permittivity_at_633_nm": {"ε1": -5.2, "ε2": 17}, "dip_in_reflectance": {"wavelength_nm": 510, "reflectance_percent": 44}, "interband_ε2": {"0.5 eV": 82, "0.75 eV": 48, "1 eV": 33, "1.25 eV": 27, "1.5 eV": 26, "2 eV": 16, "3 eV": 14, "5 eV": 6.7}, "plasmonic_quality_−ε1/ε2_at_633_nm": 0.31, "colour_CIELAB": {"L*": 77, "a*": 8, "b*": 5, "C*": 9}, "sunlight_absorbed_by_an_opaque_piece_percent": 39, "daylight_through_a_10_nm_film_percent": 33, "width_of_hyperbolic_range_eV": 0.0, "absorption_of_a_small_sphere_in_water_um2_per_um3": {"400 to 700 nm": 18, "700 to 1350 nm": 5.2}, "mean_interband_ε2_from_800_to_2500_nm": 40}, "ground_state": {"method": "r²SCAN", "program": "dft", "energy_above_hull_meV_per_atom": 20, "magnetic_order": "none"}, "notes_on_the_results": {"notes": ["The free electrons' plasma energy is 4.05 eV (4.9 along a, 3.5 along b and 3.6 along c). The plasmon is given for light polarised along a, where the crystal conducts best. That polarisation's ε₁ first rises through zero at 2.34 eV, but with an ε₂ of 9.7 that is too damped to count as a plasmon. The lowest zero that is sharp, or has little loss, is the plasmon at 14.27 eV.", "Up to 8 eV, the mean ε₂ of the transitions between bands has a local peak of 14 at 3.0 eV. For light polarised along a, the ε₂ of the transitions between bands is already over 1 at 0.3 eV, the lowest energy that is looked at, so no onset is given. A clear window, in which it stays under 1 just above the plasmon, is looked for only where the plasmon lies under 5 eV.", "At 633 nm, depending on the polarisation, it reflects 59% along a, 57% along b and 59% along c, a contrast of 3 points by the unrounded values.", "Between 0.5 and 5 eV, a small sphere of it in water absorbs with its most prominent peak at 2.28 eV, where its cross-section for each volume is 21 μm² per μm³ and ε is −1.3 + 9.6i for the polarisation that absorbs most. By 5 eV that cross-section has risen further, to 70. The sphere's plasmon needs ε₁ near −3.5 and a small ε₂.", "From 6.84 eV to 7.46 eV, ε₁ is negative for one polarisation and positive for another, and that is the widest of several such stretches. But to count as hyperbolic it has to be larger in size than ε₂ in both, and no such range is 0.05 eV wide. Within that stretch it comes nearest at 7.28 eV, where ε is −0.23 + 6.3i along a, 0.66 + 4.7i along b and −0.84 + 5.3i along c."]}, "run_times": {"this_property": ["r²SCAN single point with independent-particle optics (11 atoms, 288 k-points, 144-point k-mesh for the optics, 177 bands, k·p interpolation between the k-points): 2.3 min on 4 vCPUs (AMD EPYC)."]}}